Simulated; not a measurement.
{"formula": "C9H3BrOS2", "space_group": "P-1", "property": "Bader charges", "method": {"name": "r²SCAN+rVV10, with Bader's analysis of the density", "program": "our DFT code", "known_error": "In our tests on over 100 crystals, our DFT code's and VASP's mean charges of an element differed by 0.01 e in the median, and by about 0.3 e at most, in perchlorates, where our DFT code's match a calculation with all the electrons."}, "notes": ["Sites are numbered by element in the order of the structure's list, and are given only where an element's atoms differ by 0.05 e or more.", "A Bader charge is not an oxidation state: in a salt it's usually smaller, and in an alloy it also counts how the atoms share the space.", "Our own script averages the atoms' charges, and gives any maximum of the density on a bond between two like atoms of a non-metal or metalloid to those atoms.", "The remaining notes are on the crystal's structure and ground state.", "In a crystal of molecules, the gap in r²SCAN+rVV10 was typically 35 to 45% narrower than by G₀W₀ in our tests."], "structure": {"cell": {"a": 7.662, "b": 7.722, "c": 15.397, "alpha": 82.72, "beta": 80.64, "gamma": 73.62}, "sites": [["C", "2i", 0.0497, 0.5338, 0.2217], ["C", "2i", 0.1156, 0.6185, 0.1454], ["C", "2i", 0.1484, 0.7995, 0.1155], ["C", "2i", 0.1452, 0.3141, 0.4535], ["C", "2i", 0.1511, 0.335, 0.0968], ["C", "2i", 0.1703, 0.2056, 0.5386], ["C", "2i", 0.1736, 0.5042, 0.074], ["C", "2i", 0.2046, 0.0495, 0.6858], ["C", "2i", 0.2268, 0.781, 0.0219], ["C", "2i", 0.2455, 0.6083, 0.9982], ["C", "2i", 0.3277, 0.3499, 0.4242], ["C", "2i", 0.3444, 0.1832, 0.5607], ["C", "2i", 0.3362, 0.5844, 0.912], ["C", "2i", 0.3618, 0.0944, 0.6456], ["C", "2i", 0.3855, 0.7362, 0.8717], ["C", "2i", 0.3801, 0.7086, 0.5352], ["C", "2i", 0.4085, 0.4359, 0.3527], ["C", "2i", 0.4487, 0.268, 0.4884], ["H", "2i", -0.0029, 0.5826, 0.286], ["H", "2i", 0.1783, -0.0174, 0.7505], ["H", "2i", 0.1825, 0.2202, 0.0583], ["H", "2i", 0.2604, 0.7527, 0.5014], ["H", "2i", 0.3503, 0.5104, 0.2952], ["H", "2i", 0.4583, 0.7535, 0.8063], ["O", "2i", 0.0072, 0.364, 0.4169], ["O", "2i", 0.1216, 0.9301, 0.1579], ["S", "2i", 0.0332, 0.1162, 0.6201], ["S", "2i", 0.0596, 0.3144, 0.2069], ["S", "2i", 0.321, 0.9099, 0.9392], ["S", "2i", 0.3667, 0.5848, 0.6368], ["Br", "2i", 0.3903, 0.3676, 0.8577], ["Br", "2i", 0.4245, 0.9541, 0.2999]], "relaxed_in": "r²SCAN+rVV10", "starting_structure": "a measured one from the Crystallography Open Database"}, "values": {"mean_charges_e": {"C": 0.02, "H": 0.14, "O": -1.2, "S": 0.34, "Br": -0.04}, "charges_of_unlike_sites_e": {"C1": -0.25, "C2": -0.02, "C3": 1.08, "C4": 1.09, "C5": -0.22, "C6": -0.26, "C7": 0.02, "C8": -0.21, "C9": -0.27, "C10": 0.03, "C11": -0.01, "C12": 0.04, "C13": -0.04, "C14": -0.04, "C15": -0.21, "C16": -0.21, "C17": -0.26, "C18": 0.02}, "mean_basin_volumes_Å3": {"C": 10.3, "H": 6.0, "O": 18.5, "S": 25.3, "Br": 34.4}}, "ground_state": {"method": "r²SCAN+rVV10", "program": "our DFT code", "energy_above_hull_meV_per_atom": 332, "magnetic_order": "none"}, "notes_on_the_results": {"notes": ["The remaining notes are on the crystal's structure and ground state.", "Its volume ends 8% smaller than in the measured structure from which it began. The calculation leaves out thermal and zero-point expansion."]}, "run_times": {"this_property": ["Our DFT code, r²SCAN+rVV10 single point with Bader charges (64 atoms, 50 k-points): 1.8 min on 16 vCPUs (Intel Xeon)."]}}